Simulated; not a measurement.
{"formula": "Mn5SnO12", "space_group": "C2/m", "property": "Bader charges", "method": {"name": "r²SCAN+U+rVV10 (U = 1.7 eV on Mn), with Bader's analysis of the density", "program": "our DFT code", "known_error": "In our tests on over 100 crystals, our DFT code's and VASP's mean charges of an element differed by 0.01 e in the median, and by about 0.3 e at most, in perchlorates, where our DFT code's match a calculation with all the electrons."}, "notes": ["Sites are numbered by element in the order of the structure's list, and are given only where an element's atoms differ by 0.05 e or more.", "A Bader charge is not an oxidation state: in a salt it's usually smaller, and in an alloy it also counts how the atoms share the space.", "Our own script averages the atoms' charges, and gives any maximum of the density on a bond between two like atoms of a non-metal or metalloid to those atoms.", "The values leave out spin–orbit coupling.", "The remaining notes are on the crystal's structure and ground state.", "In our tests on oxides, the gap in r²SCAN with a U missed measured ones by 0.5 eV on average, and was about as often too wide as too narrow.", "r²SCAN+U+rVV10 can choose the wrong magnetic order, or give one to a crystal that really has none."], "structure": {"cell": {"a": 5.066, "b": 8.775, "c": 8.939, "beta": 100.89}, "sites": [["Mn", "2a", 0, 0, 0], ["Mn", "4g", 0, 0.3331, 0], ["Mn", "4h", 0, 0.1667, 0.5], ["Sn", "2d", 0, 0.5, 0.5], ["O", "4i", 0.1824, 0, 0.6121], ["O", "4i", 0.3687, 0, 0.1058], ["O", "8j", 0.1319, 0.1666, 0.8955], ["O", "8j", 0.2149, 0.3225, 0.6121]], "relaxed_in": "r²SCAN+U+rVV10 (U = 1.7 eV on Mn)", "starting_structure": "a calculated one from the Alexandria database"}, "values": {"mean_charges_e": {"Mn": 1.99, "Sn": 2.55, "O": -1.04}, "charges_of_unlike_sites_e": {"O1": -1.09, "O2": -1.01, "O3": -0.99, "O4": -1.09}, "mean_basin_volumes_Å3": {"Mn": 7.0, "Sn": 9.8, "O": 12.5}}, "ground_state": {"method": "r²SCAN+U+rVV10", "program": "our DFT code", "energy_above_hull_meV_per_atom": 140, "magnetic_order": "ferromagnetic"}, "run_times": {"this_property": ["Our DFT code, r²SCAN+U+rVV10 single point with Bader charges (18 atoms, 240 k-points, spin-polarised): 41 s on 16 vCPUs (AMD EPYC)."]}}